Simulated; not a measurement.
{"formula": "Sc3As", "space_group": "Pnma", "property": "orbital make-up of the electronic states", "method": {"name": "r²SCAN, with Löwdin's projections of the states", "program": "our DFT code", "known_error": "In our tests on 61 crystals, our DFT code and VASP agreed within 0.05 eV on a centre and 1 point on a share nine times in ten, but another choice of orbitals often changes a share by 10 to 60% of itself, and typically moves a centre by 0.1 eV, or by 0.3 for an early metal's d and 0.7 for a metal's p."}, "notes": ["Our DFT code projects the states on free atoms' orbitals, made orthogonal by Löwdin's method, and our own script averages over energy, so counts and shares are approximate.", "A shell's centre is the mean energy of the middle 80% of its filled states, over all its element's atoms, and its marks are the means around their 10% and 90% points. Its count includes its share of the bonds, so a formally empty shell has one too.", "Energies are from the Fermi level, and states are counted down to −17 eV. A shell may have gaps between its marks, so its centre is a mean and needn't be a level. Weight in a distant band can pull a mark far out, and the centre too.", "Densities of states are of both spins, and are converged to about 5%, except beside narrow peaks and in dips. Those at the Fermi level are averaged over about 0.1 eV, so beside a steep edge they take in its tail.", "The rest of the states lies in shells that aren't named, such as most elements' outer s, or in no orbital, as between the atoms. Most metals' empty p shells aren't projected on, so their neighbours' counts and shares take in part of that weight.", "The d shell of Sc is wide enough to take in part of the neighbours' states, so its weight in the filled states and at the Fermi level can be too high."], "structure": {"cell": {"a": 6.877, "b": 8.632, "c": 5.865}, "sites": [["Sc", "4c", 0.0236, 0.25, 0.1418], ["Sc", "8d", 0.1803, 0.0473, 0.6432], ["As", "4c", 0.3744, 0.25, 0.9199]], "relaxed_in": "r²SCAN", "starting_structure": "a calculated one from the Alexandria database"}, "values": {"filled_shells": {"Sc 3d": {"electrons_per_atom": 1.9, "centre_eV": -1.23, "lower_mark_eV": -4.6, "upper_mark_eV": -0.2}, "As 4s": {"electrons_per_atom": 1.6, "centre_eV": -11.6, "lower_mark_eV": -11.9, "upper_mark_eV": -10.1}, "As 4p": {"electrons_per_atom": 4.1, "centre_eV": -3.69, "lower_mark_eV": -4.8, "upper_mark_eV": -2.3}}, "states_at_the_fermi_level_per_eV_per_atom": 0.53, "mean_states_per_eV_per_atom_in_ranges_from_the_fermi_level": {"−1.5 to 0 eV": 0.93, "−0.3 to 0 eV": 0.79, "0 to 0.3 eV": 0.97, "0 to 1.5 eV": 1.0}, "shares_at_the_fermi_level_percent": {"Sc 3d": 89, "As 4p": 1, "the rest": 9}, "states_at_the_fermi_level_per_eV_per_atom_of_its_element": {"Sc 3d": 0.62, "As 4s": 0.005, "As 4p": 0.03}}, "ground_state": {"method": "r²SCAN", "program": "our DFT code", "energy_above_hull_meV_per_atom": 7, "magnetic_order": "none"}, "notes_on_the_results": {"notes": ["Within 1.5 eV of the Fermi level the density of states, per eV and atom and averaged over about 0.1 eV, is highest (1.61) at −0.40 eV. It stays above half of that from −0.83 to −0.12 eV. Within 1.5 eV of the Fermi level it is lowest (0.36) at the lower end of that range."]}, "run_times": {"this_property": ["Our DFT code, r²SCAN single point with density of states (16 atoms, 120 k-points, 880-point k-mesh for the density of states): 47 s on 16 vCPUs (AMD EPYC)."]}}